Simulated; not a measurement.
{"formula": "K2WO3S", "space_group": "C2/m", "property": "effective masses", "method": {"name": "r²SCAN without spin–orbit coupling or phonons, as the bare bands' conductivity masses, averaged over each edge's carriers at 300 K", "program": "The DFT code and BoltzTraP2 26.3.1"}, "notes": ["A carrier's mass is the harmonic mean over directions.", "The distance to the next band is the least at one k-point, among the states within 0.1 eV of the edge.", "A density-of-states mass gives the effective density of states at 300 K, and can lie under the conductivity mass where a band isn't parabolic.", "Spin–orbit coupling on its heavy atoms can change the masses markedly.", "Values are capped at 50 mₑ. A heavier mass is only rough, and the interpolation's noise can make it far too light.", "Coordinates of k are in the reciprocal axes of the conventional cell.", "The remaining notes are on the crystal's structure and ground state.", "In a wide-gap oxide of Ti, V, Nb, Ta, Mo or W, the gap in r²SCAN is typically 0 to 15% below the measured edge of absorption, by our tests."], "caution": "Some of these results are doubtful; see the notes after them.", "values": {"electron_mass_mₑ": 3.9, "electron_masses_by_direction_mₑ": {"along b": 2.9, "at 3° from [10−1]": 3.3, "at 22° from the normal to the ab plane": 7.5}, "electron_density_of_states_mass_mₑ": 3.3, "effective_density_of_conduction_states_at_300_K_per_cm3": 1.5e+20, "conduction_bottom_at": "zone-boundary point k = (1, 0, 0)", "distance_to_the_next_conduction_band_eV": 0.05, "hole_mass_mₑ": 4.1, "hole_masses_by_direction_mₑ": {"along b": 1.8, "at 22° from [101]": 6.9, "at 8° from [10−1]": "over 50"}, "hole_density_of_states_mass_mₑ": 6.2, "effective_density_of_valence_states_at_300_K_per_cm3": 3.9e+20, "valence_top_at": "zone-boundary point k = (1, 0, 0)", "distance_to_the_next_valence_band_eV": 0.22}, "structure": {"cell": {"a": 12.967, "b": 6.164, "c": 7.638, "beta": 109.44}, "sites": [["K", "4i", 0.0091, 0, 0.2977], ["K", "4i", 0.328, 0, 0.7652], ["W", "4i", 0.3492, 0, 0.2888], ["O", "4i", 0.4494, 0, 0.1795], ["O", "8j", 0.1347, 0.2656, 0.5706], ["S", "4i", 0.1799, 0, 0.0797]], "relaxed_in": "r²SCAN", "starting_structure": "a calculated one from the Materials Cloud three-dimensional crystals database, as copied in the data set Massive Atomic Diversity"}, "ground_state": {"method": "r²SCAN", "program": "dft", "energy_above_hull_meV_per_atom": 0, "magnetic_order": "none"}, "notes_on_the_results": {"notes": ["Holes, whose edge lies at the zone-boundary point k = (1, 0, 0): 1.75 mₑ along b, 6.89 at 22° from [101] and 67 at 8° from [10−1], with a harmonic mean of 4.11. Their density-of-states mass, with all bands and valleys, is 6.24 mₑ. At the edge's own wavevector, the next band lies 0.39 eV lower. Among the states within 0.1 eV of the edge, that vertical distance falls to about 0.22 eV."], "on_the_method": {"known_error": "We have no test on bands as narrow as its electrons' and holes', whose masses depend strongly on the functional, and whose real carriers often hop as small polarons."}}, "run_times": {"this_property": ["r²SCAN single point with band energies, 4 runs (14 atoms, 36 k-points): from 9 s (bands at 72 k-points) to 37 s (bands at 320 k-points) on 16 vCPUs (AMD EPYC), summing to 81 s.", "BoltzTraP2, band interpolation and Boltzmann transport (14 atoms, 6 bands, 321 irreducible k-points): 5 s on 4 vCPUs (AMD EPYC).", "Together these used 22 vCPU-minutes."]}}